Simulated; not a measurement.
{"material": "In(101) on O-ended PtCoO₂(0001) (delafossite structure)", "family": "metal films on ceramics with which they would react", "design": {"metal": "In(101)", "substrate": "PtCoO2(0001):O"}, "interface": "In(101) on O-ended PtCoO₂(0001) (delafossite structure)", "metal_structure": "body-centred tetragonal", "model": "A clean film on a clean face, at 0 K. It is strained to a common cell with at least six of its atoms to a layer, and never to a smaller one or a multiple of that, even where the two lattices match, so it usually meets the face at many different sites. The work of adhesion is the work to part them, or twice the metal's surface energy if that is less. The contact angle follows from it by the Young–Dupré equation.", "method": "r²SCAN+rVV10 with PAW at 450 eV, in the DFT code. The learned potential PET-MAD searched for the face's reconstruction and the film's placing, and DFT relaxed the lowest that it found, with the ceramic's lower half held and the film's outer layers rigid. There is no dipole correction. Each material's crystal and surface energy, and an insulator's band edges, were calculated once beforehand, and aren't among this design's timed runs.", "check_against_measurements": {"summary": "This method failed its check. On 45 pairs that would react, changes in the work of adhesion were 1.3 J/m² from those of liquid drops, mostly read at second hand, where 0.45 was allowed and predicting none gives 0.94. Under half of the large changes had the right sign. The drops' works were divided by 0.78, for temperature. A real drop lies on the products of its reaction, while this film lies on the unreacted crystal. The angle was not scored, and the height and any barrier are unchecked.", "properties": {}}, "warnings": ["This face's ending names its highest atoms, or an ionic crystal's highest cation, which needn't make up its whole outer plane."], "caution": "Some of these results are doubtful; see the notes after them.", "work_of_adhesion_J_per_m2": 1.03, "work_to_part_J_per_m2": 2.72, "work_to_part_before_sides_relax_J_per_m2": 3.18, "work_to_part_by_PET_MAD_J_per_m2": 1.97, "given_back_as_sides_relax_J_per_m2": {"film": 0.19, "ceramic": 0.27}, "contact_angle_degrees": 0, "metal_surface_energy_J_per_m2": 0.52, "ceramic_surface_energy_mean_of_both_faces_J_per_m2": 2.87, "first_layer_above_highest_ceramic_atom_angstrom": 2.11, "first_layer_to_nearest_ceramic_atom": {"In–Pt": {"least_angstrom": 5.71, "mean_angstrom": 6.2, "film_atoms": 9, "film_atoms_near_the_least": 2, "near_means_within_angstrom": 0.35}, "In–O": {"least_angstrom": 2.21, "mean_angstrom": 2.26, "film_atoms": 9, "film_atoms_near_the_least": 9, "near_means_within_angstrom": 0.35}, "In–Co": {"least_angstrom": 3.15, "mean_angstrom": 3.43, "film_atoms": 9, "film_atoms_near_the_least": 5, "near_means_within_angstrom": 0.35}}, "in_the_top_angstrom_of_a_cell_of_the_bare_face": "1 O and 1 Co", "area_angstrom2": 82.1, "film_principal_strains": [0.0114, -0.05], "angle_as_laid_between_film_shortest_in_plane_bond_and_face_shortest_repeat_degrees": 15.3, "k_mesh": [3, 3, 1], "crystals": ["PtCoO₂ is indexed in R-3m, with a = 2.811 Å, c = 17.763 Å, as DFT relaxed it. It started from the Materials Project's entry mp-19210, which PET-MAD relaxed first."], "structure_relaxed_by_PET_MAD": {"cell_angstrom": [[-8.434, 0.0, 0.0], [2.811, -9.739, 0.0], [0.0, 0.0, 31.67]], "elements": ["Pt", "Pt", "Pt", "Pt", "Pt", "Pt", "Pt", "Pt", "Pt", "Pt", "Pt", "Pt", "O", "O", "O", "O", "O", "O", "O", "O", "O", "O", "O", "O", "Co", "Co", "Co", "Co", "Co", "Co", "Co", "Co", "Co", "Co", "Co", "Co", "O", "O", "O", "O", "O", "O", "O", "O", "O", "O", "O", "O", "Pt", "Pt", "Pt", "Pt", "Pt", "Pt", "Pt", "Pt", "Pt", "Pt", "Pt", "Pt", "O", "O", "O", "O", "O", "O", "O", "O", "O", "O", "O", "O", "Co", "Co", "Co", "Co", "Co", "Co", "Co", "Co", "Co", "Co", "Co", "Co", "O", "O", "O", "O", "O", "O", "O", "O", "O", "O", "O", "O", "In", "In", "In", "In", "In", "In", "In", "In", "In", "In", "In", "In", "In", "In", "In", "In", "In", "In", "In", "In", "In", "In", "In", "In", "In", "In", "In", "In", "In", "In", "In", "In", "In", "In", "In", "In"], "positions_angstrom": [[-2.809, -6.499, 5.5], [-4.215, -4.064, 5.5], [-5.621, -1.63, 5.5], [0.002, -6.499, 5.5], [-1.404, -4.064, 5.5], [-2.809, -1.63, 5.5], [-1.404, -8.934, 5.5], [-5.621, -6.499, 5.5], [-7.026, -4.064, 5.5], [0.002, -1.63, 5.5], [1.408, -8.934, 5.5], [-4.215, -8.934, 5.5], [-2.811, -6.492, 7.541], [-4.216, -4.057, 7.541], [-5.622, -1.623, 7.541], [0.001, -6.492, 7.541], [-1.405, -4.057, 7.541], [-2.811, -1.623, 7.541], [-1.405, -8.927, 7.541], [-5.622, -6.492, 7.541], [-7.028, -4.057, 7.541], [0.001, -1.623, 7.541], [1.406, -8.927, 7.541], [-4.216, -8.927, 7.541], [-4.216, -7.304, 8.509], [-5.622, -4.869, 8.509], [-7.028, -2.434, 8.509], [-1.405, -7.304, 8.509], [-2.811, -4.869, 8.509], [-4.216, -2.434, 8.509], [-2.811, -9.738, 8.509], [1.406, -7.304, 8.509], [0.001, -4.869, 8.509], [-1.405, -2.434, 8.509], [0.001, -9.738, 8.509], [-5.622, -9.738, 8.509], [-4.217, -5.681, 9.483], [-5.623, -3.246, 9.483], [-7.028, -0.812, 9.483], [-1.406, -5.681, 9.483], [-2.811, -3.246, 9.483], [-4.217, -0.812, 9.483], [-2.811, -8.116, 9.483], [1.406, -5.681, 9.483], [0.0, -3.246, 9.483], [-1.406, -0.812, 9.483], [0.0, -8.116, 9.483], [-5.623, -8.116, 9.483], [-4.227, -5.685, 11.495], [-5.63, -3.256, 11.486], [-7.036, -0.816, 11.477], [-1.413, -5.69, 11.495], [-2.818, -3.258, 11.487], [-4.226, -0.817, 11.478], [-2.82, -8.115, 11.487], [1.397, -5.686, 11.496], [-0.009, -3.258, 11.486], [-1.414, -0.816, 11.482], [-0.007, -8.123, 11.492], [-5.634, -8.117, 11.491], [-4.232, -5.684, 13.504], [-5.635, -3.262, 13.483], [-7.041, -0.818, 13.462], [-1.416, -5.695, 13.501], [-2.819, -3.264, 13.483], [-4.229, -0.821, 13.465], [-2.825, -8.113, 13.484], [1.392, -5.686, 13.506], [-0.014, -3.265, 13.483], [-1.418, -0.818, 13.474], [-0.01, -8.132, 13.499], [-5.644, -8.12, 13.498], [-2.826, -6.502, 14.472], [-4.226, -4.059, 14.462], [-5.636, -1.635, 14.421], [-0.014, -6.507, 14.475], [-1.416, -4.067, 14.465], [-2.821, -1.635, 14.427], [-1.424, -8.941, 14.441], [-5.637, -6.5, 14.48], [-7.044, -4.061, 14.463], [-0.015, -1.635, 14.423], [1.39, -8.948, 14.471], [-4.23, -8.934, 14.435], [-4.23, -7.322, 15.443], [-5.634, -4.851, 15.443], [-7.037, -2.4, 15.436], [-1.424, -7.33, 15.438], [-2.821, -4.869, 15.442], [-4.234, -2.399, 15.437], [-2.838, -9.786, 15.438], [1.392, -7.328, 15.451], [-0.013, -4.875, 15.444], [-1.415, -2.428, 15.421], [-0.048, -9.775, 15.426], [-5.599, -9.772, 15.422], [-1.349, -2.187, 17.726], [-5.636, -4.344, 17.592], [-2.85, -4.791, 17.673], [0.022, -4.86, 17.689], [-4.251, -7.481, 17.714], [-1.426, -7.678, 17.667], [1.398, -7.566, 17.664], [-4.378, -10.588, 17.137], [-3.943, -0.964, 17.231], [-5.976, -2.147, 19.722], [-2.972, -3.27, 20.714], [0.38, -4.303, 20.823], [-5.061, -5.565, 20.753], [-1.878, -6.484, 20.746], [1.178, -7.792, 20.753], [-4.091, -8.768, 20.701], [-1.085, -9.854, 20.712], [-0.639, -1.194, 20.672], [-7.375, -0.882, 23.47], [-4.251, -1.964, 23.47], [-1.128, -3.046, 23.47], [-6.438, -4.128, 23.47], [-3.314, -5.21, 23.47], [-0.19, -6.292, 23.47], [-5.501, -7.375, 23.47], [-2.377, -8.457, 23.47], [0.747, -9.539, 23.47], [0.774, -2.826, 26.17], [-4.536, -3.908, 26.17], [-1.413, -4.99, 26.17], [1.711, -6.072, 26.17], [-3.599, -7.154, 26.17], [-0.476, -8.236, 26.17], [2.648, -9.318, 26.17], [-5.474, -0.662, 26.17], [-2.35, -1.744, 26.17]]}, "structure_relaxed_by_DFT": {"cell_angstrom": [[-8.434, 0.0, 0.0], [2.811, -9.739, 0.0], [0.0, 0.0, 31.67]], "elements": ["Pt", "Pt", "Pt", "Pt", "Pt", "Pt", "Pt", "Pt", "Pt", "Pt", "Pt", "Pt", "O", "O", "O", "O", "O", "O", "O", "O", "O", "O", "O", "O", "Co", "Co", "Co", "Co", "Co", "Co", "Co", "Co", "Co", "Co", "Co", "Co", "O", "O", "O", "O", "O", "O", "O", "O", "O", "O", "O", "O", "Pt", "Pt", "Pt", "Pt", "Pt", "Pt", "Pt", "Pt", "Pt", "Pt", "Pt", "Pt", "O", "O", "O", "O", "O", "O", "O", "O", "O", "O", "O", "O", "Co", "Co", "Co", "Co", "Co", "Co", "Co", "Co", "Co", "Co", "Co", "Co", "O", "O", "O", "O", "O", "O", "O", "O", "O", "O", "O", "O", "In", "In", "In", "In", "In", "In", "In", "In", "In", "In", "In", "In", "In", "In", "In", "In", "In", "In", "In", "In", "In", "In", "In", "In", "In", "In", "In", "In", "In", "In", "In", "In", "In", "In", "In", "In"], "positions_angstrom": [[-2.809, -6.499, 5.5], [-4.215, -4.064, 5.5], [-5.621, -1.63, 5.5], [0.002, -6.499, 5.5], [-1.404, -4.064, 5.5], [-2.809, -1.63, 5.5], [-1.404, -8.934, 5.5], [-5.621, -6.499, 5.5], [-7.026, -4.064, 5.5], [0.002, -1.63, 5.5], [1.408, -8.934, 5.5], [-4.215, -8.934, 5.5], [-2.811, -6.492, 7.541], [-4.216, -4.057, 7.541], [-5.622, -1.623, 7.541], [0.001, -6.492, 7.541], [-1.405, -4.057, 7.541], [-2.811, -1.623, 7.541], [-1.405, -8.927, 7.541], [-5.622, -6.492, 7.541], [-7.028, -4.057, 7.541], [0.001, -1.623, 7.541], [1.406, -8.927, 7.541], [-4.216, -8.927, 7.541], [-4.216, -7.304, 8.509], [-5.622, -4.869, 8.509], [-7.028, -2.434, 8.509], [-1.405, -7.304, 8.509], [-2.811, -4.869, 8.509], [-4.216, -2.434, 8.509], [-2.811, -9.738, 8.509], [1.406, -7.304, 8.509], [0.001, -4.869, 8.509], [-1.405, -2.434, 8.509], [0.001, -9.738, 8.509], [-5.622, -9.738, 8.509], [-4.217, -5.681, 9.483], [-5.623, -3.246, 9.483], [-7.028, -0.812, 9.483], [-1.406, -5.681, 9.483], [-2.811, -3.246, 9.483], [-4.217, -0.812, 9.483], [-2.811, -8.116, 9.483], [1.406, -5.681, 9.483], [0.0, -3.246, 9.483], [-1.406, -0.812, 9.483], [0.0, -8.116, 9.483], [-5.623, -8.116, 9.483], [-4.221, -5.676, 11.483], [-5.625, -3.246, 11.477], [-7.032, -0.807, 11.471], [-1.408, -5.681, 11.481], [-2.813, -3.246, 11.478], [-4.219, -0.808, 11.472], [-2.815, -8.109, 11.478], [1.403, -5.677, 11.483], [-0.002, -3.246, 11.477], [-1.408, -0.807, 11.476], [-0.0, -8.117, 11.482], [-5.629, -8.111, 11.482], [-4.226, -5.67, 13.482], [-5.627, -3.246, 13.468], [-7.035, -0.804, 13.454], [-1.411, -5.679, 13.477], [-2.815, -3.246, 13.47], [-4.221, -0.806, 13.457], [-2.818, -8.103, 13.47], [1.399, -5.673, 13.482], [-0.006, -3.247, 13.468], [-1.41, -0.804, 13.467], [-0.002, -8.12, 13.48], [-5.637, -8.11, 13.48], [-2.819, -6.487, 14.448], [-4.221, -4.041, 14.446], [-5.628, -1.619, 14.414], [-0.008, -6.492, 14.448], [-1.41, -4.051, 14.441], [-2.817, -1.617, 14.422], [-1.416, -8.929, 14.432], [-5.63, -6.488, 14.455], [-7.035, -4.044, 14.444], [-0.004, -1.619, 14.418], [1.398, -8.936, 14.457], [-4.223, -8.923, 14.426], [-4.224, -7.306, 15.425], [-5.628, -4.844, 15.424], [-7.027, -2.39, 15.432], [-1.416, -7.31, 15.42], [-2.814, -4.856, 15.425], [-4.229, -2.386, 15.434], [-2.831, -9.767, 15.434], [1.396, -7.311, 15.43], [-0.007, -4.862, 15.421], [-1.407, -2.42, 15.411], [-0.041, -9.759, 15.432], [-5.591, -9.757, 15.432], [-1.348, -2.128, 17.662], [-5.631, -4.328, 17.569], [-2.842, -4.768, 17.654], [0.029, -4.872, 17.645], [-4.266, -7.452, 17.679], [-1.449, -7.665, 17.638], [1.386, -7.686, 17.613], [-4.337, -10.587, 17.183], [-3.972, -0.953, 17.278], [-5.97, -2.17, 19.773], [-2.949, -3.328, 20.718], [0.364, -4.267, 20.79], [-5.084, -5.587, 20.749], [-1.837, -6.521, 20.764], [1.184, -7.831, 20.749], [-4.033, -8.795, 20.629], [-1.048, -9.948, 20.767], [-0.643, -1.18, 20.666], [-7.371, -0.88, 23.44], [-4.247, -1.962, 23.44], [-1.124, -3.044, 23.44], [-6.434, -4.126, 23.44], [-3.31, -5.208, 23.44], [-0.186, -6.29, 23.44], [-5.497, -7.372, 23.44], [-2.373, -8.454, 23.44], [0.751, -9.536, 23.44], [0.778, -2.823, 26.139], [-4.532, -3.905, 26.139], [-1.408, -4.987, 26.139], [1.715, -6.069, 26.139], [-3.595, -7.152, 26.139], [-0.471, -8.234, 26.139], [2.652, -9.316, 26.139], [-5.469, -0.659, 26.139], [-2.346, -1.741, 26.139]]}, "work_of_adhesion_is_capped": "The calculated work to part is larger than the metal's own work of cohesion, so the work of adhesion is the latter. The work to part is the interface's, and a margin of under about 0.1 J/m² doesn't settle which would break first.", "notes_on_the_results": {"known_limit": "There is no Hubbard U, and no spin unless the metal is a magnet, so the oxide's metal ions at the cut face may be poorly described. ", "warnings": ["The first layer's atoms have moved sideways against one another by 0.8 Å in rms, so that layer has turned or rearranged under the rest of the film, and the results are for that structure. In PET-MAD this placing takes 1.97 J/m² to part, against a median of 1.97 for all 16.", "By PET-MAD's energies of known phases, these two would react, by 0.43 eV an atom. This is their contact before any new phase has grown."]}, "run_times": ["search of a film's placings with PET-MAD (132 atoms): 111 s on 16 vCPUs (AMD EPYC).", "r²SCAN+rVV10 relaxation of a slab, 5 runs (36 to 132 atoms): 46 to 561 s each on 16 vCPUs (AMD EPYC, Intel Xeon)."]}